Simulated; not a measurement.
{"formula": "TlGdSeS", "space_group": "R3m", "property": "magnetic ground state among collinear orders", "method": {"name": "r²SCAN+rVV10", "program": "dft", "known_error": "On compounds whose moments are Gd's in our tests, it told rightly whether a magnet has a net moment or is an antiferromagnet in 74 of 88, and gave a net moment to 14 of the 68 antiferromagnets. Its competing phases and elements may have used any of our builds. Put on one zero, their energies agreed within 0.13 meV per atom in nine of ten, but about one magnetic run in fifty ended in another state."}, "notes": ["The moments are spins alone, and a site's is that within a sphere whose radius is about 0.4 of its atom's shortest bond.", "The values with spin–orbit coupling rest on a further run, with no atom moved and the spins started along c. All the others leave it out.", "The gap in r²SCAN+rVV10 is typically 20 to 30% too narrow, by our tests.", "The nearest spins form triangles, whose three spins can't all be opposed. So a non-collinear order, which this search leaves out, may be lower."], "caution": "Some of these results are doubtful; see the notes after them.", "structure": {"cell": {"a": 4.11, "c": 22.699}, "sites": [["Tl", "3a", 0, 0, 0], ["Gd", "3a", 0, 0, 0.4964], ["Se", "3a", 0, 0, 0.2364], ["S", "3a", 0, 0, 0.7668]], "relaxed_in": "r²SCAN+rVV10", "starting_structure": "a calculated one from the Open Quantum Materials Database"}, "values": {"magnetic_order": "antiferromagnetic", "kind_of_order_is_decided_in_this_method": true, "net_moment_μB_per_formula_unit": 0.0, "site_moments_μB": {"Gd": [6.97, -6.97]}, "with_spin_orbit": {"sizes_of_spin_moments_μB": {"Gd": 6.94}}, "without_it_on_the_same_k_points": {"sizes_of_spin_moments_μB": {"Gd": 6.97}}, "list_of_orders": [{"order": "the ground state's order (spins opposed in 2/3 of the Gd–Gd pairs at 4.11 Å, 2/3 at 7.12 Å and 1/3 at 7.93 Å)", "energy_meV_per_magnetic_atom": -3.0}, {"order": "spins opposed in 2/3 of the Gd–Gd pairs at 4.11 Å, 1/3 at 7.12 Å and 1/3 at 7.93 Å", "energy_meV_per_magnetic_atom": -2.7}, {"order": "spins opposed in 2/3 of the Gd–Gd pairs at 4.11 Å, 2/3 at 7.12 Å and 2/3 at 7.93 Å", "energy_meV_per_magnetic_atom": -2.7}, {"order": "spins opposed in none of the Gd–Gd pairs at 4.11 Å, none at 7.12 Å and all at 7.93 Å", "energy_meV_per_magnetic_atom": -0.5}, {"order": "parallel spins", "energy_meV_per_magnetic_atom": 0}]}, "ground_state": {"method": "r²SCAN+rVV10", "program": "dft", "energy_above_hull_meV_per_atom": 2}, "notes_on_the_results": {"notes": ["By their coarse meshes of k-points, the list's energies can be several meV off.", "Spins are opposed in 2/3 of the Gd–Gd pairs at 4.11 Å. The spins form alternating (101) layers, 3.5 Å apart.", "This is the lowest state found from five collinear starts. The list's distances and energies, per Gd, are from rougher runs with fewer k-points, on the structure relaxed from parallel spins. With the two compared states relaxed and with the full k-points, this state lies 2.8 meV per Gd below parallel spins."]}}